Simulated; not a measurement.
{"formula": "Sc2FeAl3", "space_group": "P6_3/mmc", "property": "relaxed structure and formation energy", "method": {"name": "r²SCAN", "program": "dft", "known_error": "On magnetic metals in our tests, it missed measured formation enthalpies by 0.08 eV per atom and volumes by 2% on average. Its competing phases and elements may have used any of our builds. Put on one zero, their energies agreed within 0.13 meV per atom in nine of ten, but about one magnetic run in fifty ended in another state."}, "notes": ["A learned potential took the relaxation's first steps, and DFT finished it. No distortion of lower symmetry was looked for, except any that an order of spins or orbitals brings, so the crystal may be unstable against one.", "The hull is built from a list of measured and predicted phases of these elements, in the same method. Most of those were relaxed by a learned potential and then loosely by DFT, which in a few left the potential's cell as it was.", "In our tests the cohesive energies of 22 transition metals missed by 0.4 eV per atom on average, and a compound carries its elements' errors in proportion.", "The states at the Fermi level are averaged over about 0.1 eV.", "The formation energy is relative to hcp Sc (ferromagnetic in r²SCAN, unlike the real metal; the moments lower that metal by about 40 meV per Sc atom), ferromagnetic bcc Fe and fcc Al.", "Our list of phases has no other structure of this formula, so none was compared.", "r²SCAN puts the magnetic metals Cr, Fe and Co too low in energy beside many of their compounds, so one that has been made can seem unstable, most of all where that element is among its competing phases. In our tests, the formation energies of CoSb, Co₂P, Zr₂Co, HfCo₂, FeGe, FeSi and Cr₃Si lay about 0.1 to 0.2 eV per atom above measured ones, but those of Pt's alloys with Cr or Fe (CrPt₃, FePt, FePt₃ and Fe₃Pt) lay about as far below.", "r²SCAN can give a metal moments that are too large, or that the real one lacks, and can choose the wrong order."], "caution": "Some of these results are doubtful; see the notes after them.", "values": {"formation_energy_eV_per_atom": -0.459, "energy_above_hull_meV_per_atom": 0, "cohesive_energy_eV_per_atom": 4.38, "band_gap_eV": 0.0, "states_at_fermi_level_per_eV_per_atom": 0.69, "unenhanced_sommerfeld_coefficient_mJ_per_K2_per_mol_of_atoms": 1.64, "density_g_per_cm3": 3.67, "volume_Å3_per_atom": 17.11, "magnetic_order": "antiferromagnetic", "kind_of_order_is_decided_in_this_method": true, "net_moment_μB_per_formula_unit": 0.0, "dimensions_of_bonding": 3, "is_polar": false, "nearest_neighbours_Å": {"Fe–Al": 2.6, "Sc–Al": 3.01}, "neighbours": {"Sc": "9 Al (3 at 3.01 and 6 at 3.11 Å), 3 Fe at 3.10 Å and 4 Sc (3 at 3.22 and 1 at 3.24 Å)", "Fe": "6 Al at 2.60 Å and 6 Sc at 3.10 Å [icosahedron]", "Al": "2 Fe at 2.60 Å, 4 Al (2 at 2.64 and 2 at 2.67 Å) and 6 Sc (2 at 3.01 and 4 at 3.11 Å) [icosahedron]"}, "lowest_mixture_of_other_formulas": [{"formula": "Sc6Fe5Al7", "space_group": "P6_3/mcm", "share_of_atoms": 0.6, "formation_energy_eV_per_atom": -0.405, "structure_is_by_analogy": true}, {"formula": "ScAl2", "space_group": "Fd-3m", "share_of_atoms": 0.4, "formation_energy_eV_per_atom": -0.53, "structure_is_from": "the Materials Project"}], "energy_above_that_mixture_meV_per_atom": -4}, "structure": {"cell": {"a": 5.311, "c": 8.407}, "sites": [["Sc", "4f", "1/3", "2/3", 0.0575], ["Fe", "2a", 0, 0, 0], ["Al", "6h", 0.8341, 0.6682, 0.25]], "relaxed_in": "r²SCAN", "before_relaxation": {"source": "a calculated one from the Open Quantum Materials Database", "space_group": "P6_3/mmc", "cell": {"a": 5.276, "c": 8.327}, "sites": [["Sc", "4f", "1/3", "2/3", 0.0543], ["Fe", "2a", 0, 0, 0], ["Al", "6h", 0.8363, 0.6726, 0.25]]}}, "notes_on_the_results": {"notes": ["The relaxed crystal is itself among the listed phases, one built by analogy with a form of Sc₂RuAl₃.", "In its magnetic order, a distortion strains the crystal by up to 0.2% and shifts atoms by up to 0.01 Å, which is averaged out in the structure that is given."]}, "run_times": {"relaxation_and_ground_state": ["The learned potential PET-OMat, first guess at the structure, which DFT may not use (12 atoms): 18 s on 4 vCPUs (AMD EPYC).", "r²SCAN single point, 8 runs (12 atoms): from 8 s (320 k-points, light settings) to 25 s (384 k-points, spin-polarised, light settings) on 4 vCPUs (AMD EPYC), summing to 2.2 min.", "r²SCAN single point, 10 runs (spin-polarised): from 8 s (12 atoms, 320 k-points, light settings) to 35 s (24 atoms, 256 k-points, light settings) on 16 vCPUs (AMD EPYC), summing to 3.1 min.", "r²SCAN relaxation (12 atoms, 245 k-points, spin-polarised, 7 steps): 18 s on 16 vCPUs (AMD EPYC).", "r²SCAN single point (24 atoms, 192 k-points, spin-polarised, light settings): 29 s on 16 vCPUs (AMD EPYC).", "r²SCAN relaxation (24 atoms, 90 k-points, spin-polarised, 5 steps): 22 s on 16 vCPUs (AMD EPYC).", "r²SCAN single point, 2 runs (24 atoms, spin-polarised): 20 s (160 k-points, light settings) and 24 s (224 k-points) on 16 vCPUs (AMD EPYC).", "r²SCAN single point with band energies (24 atoms, 224 k-points, bands at 135 k-points, spin-polarised): 48 s on 16 vCPUs (AMD EPYC).", "Together these used 1.7 vCPU-hours."]}}